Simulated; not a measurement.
{"what": "Modifying a surface, as before an etch: added Cl, on bare CoSi₂(111), ending in a Si–Co–Si trilayer", "coverage": "14 Cl atoms in the cell, which is 12.8 per nm², or 14/9 for each (1×1) cell of the unreconstructed face", "series": "The coverage changes, through 1, 4, 9, 14 and 18 in the cell.", "method": "Plane-wave PAW DFT in our DFT code, with a smooth cutoff centred on 570 eV, a shifted 3×3 mesh, a dipole correction, and Gaussian smearing of 0.2 eV, extrapolated to zero. Slabs and gases were relaxed in r²SCAN+rVV10. RPBE and rev-vdW-DF2 are single points on the r²SCAN+rVV10 structures and lattice, and of those only rev-vdW-DF2 has dispersion. The cell keeps the untreated lattice, so a modified layer can be strained. Energies have no zero-point, thermal or spin–orbit terms, and none is a barrier. Each slab's energy had a search for lower electronic states, spin-polarised ones included. Each gas is the lowest of a few shapes, in each functional's own lowest spin, which needn't be the measured ground state.", "starting_surface": "Co₂₇Si₅₄, over 109.8 Å². The slab was cut from the bulk crystal, with 3 Si–Co–Si trilayers. The lowest is held at the bulk's places.", "search": "Basin hopping with short anneals, on the learned potentials PET-MAD-XS and PET-MAD-S (1.6), which have no spin, tried 11,155 structures, with the added atoms on the surface, in its bonds and beneath it. From the lowest, 200 more were tried on another learned potential. The lowest structures at a neighbouring coverage (after a further search) and with other added elements were also tried here, first on a learned potential. The structure shown was missed by this coverage's own search, and found by a further search from a neighbouring coverage's lowest. The surface's own atoms could move, but none was added or lost. A structure didn't count if a molecule had come off, if two like added atoms had bonded, if one lay among the held atoms, or if it stood over 6 Å above the starting top. DFT calculated 24 of them and relaxed 13, with PET-MAD-S choosing the optimiser's steps. DFT ranked them without spin, apart from the few that had a search for lower states, and then tried 18 of the others again with spin. The lowest in this cell needn't be the real surface's form, nor one that it can reach.", "known_errors": "This surface's values haven't been checked against measurements. On elemental metals, r²SCAN+rVV10 overbound 14 measured adatoms by a mean 12% of their bonds (0.41 eV), and RPBE erred by 5%. Against nine measured enthalpies of reactions among main-group gases, the bare electronic energies were off by a mean 2% (0.16 eV) in r²SCAN+rVV10, 8% in RPBE, 5% in rev-vdW-DF2 and 2% in HSE06. Against four of tungsten's fluorides, which also lack spin–orbit coupling, r²SCAN+rVV10 overbound by a mean 7% (0.9 eV). Removal energies haven't been checked against measurements, and aren't etch rates. They can jump by several eV between coverages, with how well the hole heals. Of about 1,600 whose remaining atoms another calculation also reached, a fifth were over 10% lower with the rest in its lowest known form. RPBE's removal energies can be far below the others'. In one test each on Si, TiN and HfO₂, relaxing the slabs in RPBE at its own volume raised them by 1, 5 and 19% (up to 0.65 eV), which closed under a fifth of that difference. A second search, twice as hard and from another seed, ended over 0.05 eV a cell above or below the first in 3 of 78 plain overlayers, and in 33 of 76 rebuilt layers. Those 33 differed by a median 3% of the mean reaction energy (0.04 eV), and four by over 10%. On the same structures and one k-point, VASP differed from our DFT code by a mean 0.7% in both 173 reaction energies (0.01 eV) and 100 removal energies (0.03 eV). Lower structures can still have been missed. A rebuilt layer's shift of levels depends on the structure that its search ended in, which all the methods share. In 76 such layers a second search moved it by a mean 22% (0.24 eV) in r²SCAN+rVV10, and by up to 2 eV, with a change of sign. It moved 78 plain overlayers' shifts by a mean 4%, and seven of those by 0.05 to 0.5 eV. ", "lowest_structure_in_r²SCAN+rVV10": "Back bonds broken in the cell: 9. Added atoms that lie beneath a neighbour: 0. Atoms other than H, N, O, S and halogens that lie over 1.2 Å from the starting places that they best match: 3 Si (up to 4.9 Å; 3 lifted by over 1.5 Å, and at most 4.1). New bonds among the surface's own atoms: 3 Si–Si.", "reaction_energies_eV (negative is downhill)": [{"reaction": "1/2 Cl₂(g) → Cl(surface)", "mean_from_the_starting_surface": {"r²SCAN+rVV10": -1.89, "RPBE": -1.38, "rev-vdW-DF2": -1.7}, "methods_on_its_sign": "they agree", "mean_from_9_to_14_in_the_cell": {"r²SCAN+rVV10": -1.03, "RPBE": -0.81, "rev-vdW-DF2": -1.01}}, {"reaction": "Cl(g) → Cl(surface)", "mean_from_the_starting_surface": {"r²SCAN+rVV10": -3.2, "RPBE": -2.68, "rev-vdW-DF2": -3.12}, "methods_on_its_sign": "they agree"}, {"reaction": "HCl(g) → Cl(surface) + 1/2 H₂(g)", "mean_from_the_starting_surface": {"r²SCAN+rVV10": -0.93, "RPBE": -0.48, "rev-vdW-DF2": -0.84}, "methods_on_its_sign": "they agree"}], "taking_off_an_atom": {"about": "The energy to take one atom of the surface into the gas, alone or with ligands from within 5 Å. PET-MAD-S ranked up to 12 unlike atoms that have enough within that reach, mostly with only their own and the nearest others, and DFT relaxed what the easiest of those left behind. That had no further search, so each value is an upper bound on its reaction's energy in this cell. A lone atom was taken from a modified site. Bonds and moves are net changes, since a like atom can drop into the hole. Only these products were tried.", "from_this_surface": [{"leaves_as": "Co(g)", "its_unpaired_electrons_in_r²SCAN+rVV10": 3, "energy_eV": {"r²SCAN+rVV10": 6.11, "RPBE": 5.58, "rev-vdW-DF2": 6.46}, "methods_on_the_sign": "they agree", "bonds_cut": {"Co–Si": 6, "Co–Cl": 1}, "atoms_tried": 6, "largest_move_of_the_rest_Å": 0.26}, {"leaves_as": "CoCl₃(g)", "its_unpaired_electrons_in_r²SCAN+rVV10": 4, "energy_eV": {"r²SCAN+rVV10": 5.18, "RPBE": 3.12, "rev-vdW-DF2": 5.33}, "methods_on_the_sign": "they agree", "bonds_cut": {"Co–Si": 6, "Co–Cl": 2, "Si–Cl": 2}, "net_bonds_gained_by_the_rest": {"Si–Si": 1}, "its_ligands": "It had 1 of its 3 ligands, and took 2 from other atoms.", "atoms_tried": 9, "largest_move_of_the_rest_Å": 2.03, "with_the_rest_in_its_lowest_known_form": {"about": "Another calculation reached a lower structure of the remaining atoms, by taking CoCl₃ off the surface with added Cl (14 in the cell), in another structure of that surface. Getting there from this one may take several hops, which weren't calculated.", "energy_eV": {"r²SCAN+rVV10": 4.71, "RPBE": 3.17, "rev-vdW-DF2": 4.93}}}, {"leaves_as": "SiCl₄(g)", "its_unpaired_electrons_in_r²SCAN+rVV10": 0, "energy_eV": {"r²SCAN+rVV10": 0.8, "RPBE": -0.67, "rev-vdW-DF2": 0.69}, "methods_on_the_sign": "they disagree, though the two with dispersion agree", "bonds_cut": {"Si–Si": 1, "Si–Cl": 1}, "net_bonds_gained_by_the_rest": {"Co–Si": 1, "Co–Cl": -1}, "its_ligands": "It had 3 of its 4 ligands, and took 1 from other atoms.", "atoms_tried": 3, "largest_move_of_the_rest_Å": 1.72}], "from_the_starting_surface": [{"leaves_as": "Co(g)", "its_unpaired_electrons_in_r²SCAN+rVV10": 3, "energy_eV": {"r²SCAN+rVV10": 6.18, "RPBE": 5.77, "rev-vdW-DF2": 6.63}, "methods_on_the_sign": "they agree", "bonds_cut": {"Co–Si": 7}, "atoms_tried": 1, "largest_move_of_the_rest_Å": 0.15}]}, "the_modified_layer": {"about": "All in r²SCAN+rVV10, as means over each group. For the surface's own atoms, two numbers are the values before and after the modification. Bonds are judged by distance. A back bond joins two of the starting surface's atoms, other than H and terminal groups, and counts as broken once it's 25% longer or another atom has gone into it. ICOHP (more negative for a stronger covalent bond, and not a bond energy) and the bond order ICOBI come from our DFT code's own, still provisional projection, and compare only between bonds of the same elements. Bader's charges are left out where their basins are in doubt. Löwdin's depend on the projection, and show only trends.", "added_atoms": [{"atoms": "11 Cl, bonded to 1 Si", "height_over_those_Å": 1.2, "Bader_charge_e": -0.75, "Löwdin_charge_e": -0.19, "Cl–Si": {"length_Å": 2.048, "ICOHP_eV": -7.24, "ICOBI": 0.88}}, {"atoms": "2 Cl, bonded to 3 Co", "height_over_those_Å": 1.39, "Bader_charge_e": -0.52, "Löwdin_charge_e": -0.25, "Cl–Co": {"length_Å": 2.358, "range_Å": [2.33, 2.39], "ICOHP_eV": -1.7, "ICOBI": 0.24}}, {"atoms": "1 Cl, bonded to 1 Co and 1 Si", "height_over_those_Å": 1.04, "Bader_charge_e": -0.71, "Löwdin_charge_e": -0.17, "Cl–Co": {"length_Å": 2.53, "ICOHP_eV": -1.1, "ICOBI": 0.16}, "Cl–Si": {"length_Å": 2.129, "ICOHP_eV": -5.96, "ICOBI": 0.77}}], "lowest_and_highest_added_atom_over_the_starting_top_Å": [0.57, 5.27], "mean_distance_to_the_nearest_like_added_atom_Å": {"Cl": 3.29}, "the_surface's_atoms": [{"atoms": "7 Co, bonded to 1 Cl of the added atoms", "rise_Å": -0.13, "Bader_charge_e": [-1.02, -0.5], "change_of_Löwdin_charge_e": 0.06, "back_bonds_an_atom": {"before": 7.0, "kept": 6.0, "broken": 1.0}, "kept_back_bonds": {"to": "Si", "length_Å": [2.29, 2.331], "ICOHP_eV": [-1.99, -1.89], "ICOBI": [0.337, 0.34]}}, {"atoms": "4 Si, bonded to 1 Cl of the added atoms", "rise_Å": -0.13, "Bader_charge_e": [0.41, 0.86], "change_of_Löwdin_charge_e": 0.37, "back_bonds_an_atom": {"before": 3.0, "kept": 3.0, "new": {"Si": 3.0}}, "kept_back_bonds": {"to": "Co", "length_Å": [2.264, 2.394], "ICOHP_eV": [-2.43, -1.68], "ICOBI": [0.438, 0.304]}}, {"atoms": "1 lifted Si, bonded to 2 Cl of the added atoms", "rise_Å": 2.22, "Bader_charge_e": [0.41, 1.32], "change_of_Löwdin_charge_e": 0.66, "back_bonds_an_atom": {"before": 3.0, "kept": 0.0, "broken": 3.0, "new": {"Si": 2.0}}}, {"atoms": "2 lifted Si, bonded to 3 Cl of the added atoms", "rise_Å": 3.25, "Bader_charge_e": [0.41, 2.22], "change_of_Löwdin_charge_e": 0.99, "back_bonds_an_atom": {"before": 3.0, "kept": 0.0, "broken": 3.0, "new": {"Si": 1.0}}}], "broken_back_bonds_in_the_cell": 9}, "levels_eV": {"work_function_before_and_after": {"r²SCAN+rVV10": [5.33, 5.34], "RPBE": [5.05, 5.15], "rev-vdW-DF2": [5.3, 5.41]}, "its_change": {"r²SCAN+rVV10": 0.01, "RPBE": 0.1, "rev-vdW-DF2": 0.11}}, "other_structures": {"others_that_r²SCAN+rVV10_relaxed_to_within_0.01_to_0.2_eV_a_cell": 0, "some_with_other_sites_or_bonds (which needn't be the next lowest)": [{"r²SCAN+rVV10_energy_above_this_one_eV_a_cell": 0.25, "added_atoms": "9 Cl bonded to 1 Si; 2 Cl bonded to 1 Co and 1 Si; 2 Cl bonded to 3 Co; 1 Cl bonded to 2 Si. Broken bonds of the surface's own: 8. New ones: 2."}]}, "structure": {"about": "Relaxed in r²SCAN+rVV10, in Cartesian Å, and without its 36 deepest atoms.", "cell": [[11.259, 0.0, 0.0], [-5.629, 9.75, 0.0], [0.0, 0.0, 27.0]], "added": ["Cl -1.25 7.66 14.86", "Cl 5.42 1.07 14.69", "Cl 2.46 0.14 13.50", "Cl 3.96 5.23 12.90", "Cl 6.74 6.90 12.88", "Cl 1.31 7.40 12.66", "Cl 6.86 3.70 12.42", "Cl 4.23 8.60 11.53", "Cl -1.62 5.61 11.51", "Cl -0.04 2.24 11.51", "Cl 3.82 2.21 11.45", "Cl 7.14 0.72 11.44", "Cl -3.72 8.72 10.16", "Cl 1.86 5.38 10.16"], "others": ["Si -1.22 9.34 13.71", "Si 5.77 5.37 11.96", "Si 0.17 8.86 11.81", "Si 5.61 5.45 9.57", "Si 3.79 8.65 9.51", "Si -0.10 8.61 9.49", "Si -1.86 5.43 9.46", "Si -0.03 2.19 9.45", "Si 3.76 2.18 9.39", "Co 7.50 0.18 9.00", "Co -3.75 6.78 8.81", "Co 3.49 6.38 8.79", "Co -5.42 9.65 8.76", "Co -2.10 9.64 8.75", "Co 0.23 6.36 8.75", "Co 5.81 3.16 8.75", "Co 1.88 3.53 8.74", "Co 9.19 3.18 8.71", "Si 7.48 4.56 8.22", "Si 9.48 1.00 8.18", "Si 1.86 7.84 8.17", "Si 5.52 0.98 8.15", "Si 5.40 7.46 8.14", "Si 3.97 4.25 8.12", "Si 1.86 1.35 8.12", "Si -1.68 7.45 8.09", "Si -0.20 4.23 8.09", "Si 7.51 0.05 6.63", "Si 7.51 6.49 6.54", "Si 11.24 0.01 6.52", "Si 3.75 6.51 6.52", "Si 3.77 0.00 6.51", "Si 5.63 3.23 6.51", "Si 0.00 6.50 6.49", "Si 1.88 3.25 6.49", "Si -1.86 3.25 6.48", "Co 1.88 7.61 5.90", "Co 7.51 4.32 5.89", "Co 5.64 7.58 5.87", "Co 9.37 1.08 5.87", "Co 1.88 1.07 5.86", "Co 3.75 4.35 5.85", "Co 5.64 1.07 5.85", "Co -1.88 7.58 5.85", "Co 0.01 4.34 5.83"]}, "run_times": ["r²SCAN+rVV10 relaxation of the starting surface in our DFT code, with other functionals' single points (81 atoms): 1,165 s on 16 vCPUs (AMD EPYC).", "r²SCAN+rVV10 relaxations of a gas in our DFT code, with other functionals' single points, 7 runs (1 to 5 atoms): 29 to 3,170 s each on 8 vCPUs (AMD EPYC).", "relaxations with the treatment undone, on the learned potential PET-MAD-S (1.6): 21 s on 32 vCPUs (AMD EPYC).", "r²SCAN+rVV10 relaxations of the surfaces that products leave behind, in our DFT code, with other functionals' single points, 2 runs (80 to 94 atoms): 651 to 4,619 s each on 32 vCPUs (Intel Xeon, Intel Xeon 6975P-C).", "basin hopping on the learned potentials PET-MAD-XS and PET-MAD-S (1.6), 3 runs (95 atoms): 2,590 to 4,149 s each on 16 vCPUs (AMD EPYC).", "random changes to structures, with no calculation: 9 s on 4 vCPUs (AMD EPYC).", "relaxations with a learned potential, and not DFT, 3 runs (95 atoms): 2 to 28 s each on one shared H100.", "r²SCAN+rVV10 relaxations of a coverage's candidates in our DFT code, with other functionals' single points, 3 runs (95 atoms): 1,761 to 8,474 s each on 32 vCPUs (Intel Xeon, Intel Xeon 6975P-C)."]}